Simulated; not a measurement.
{"material": "amorphous As₃₉Ge₉Se₅₂", "nominal_atomic_percent": {"As": 39.0, "Ge": 9.0, "Se": 52.0}, "how_its_cells_were_made": "A learned potential (a NEP) cooled 6 melts of about 100 atoms (starting temperature 1200 K) at 0.7 K/ps, under 0.3 GPa, and another, PET-MAD, annealed them. VASP, in r²SCAN+rVV10 without spin, then relaxed each glass's atoms and volume at 0 K. The melts were cooled under a load, which was chosen to bring six trial glasses near their measured densities. So fast a quench leaves more disorder than a real glass has, and the composition may really crystallise or unmix.", "cell": "Number 6 of 6. One cell's values scatter about the glass's.", "atoms_in_the_cell": {"As": 40, "Ge": 9, "Se": 53}, "structure": {"method": "A learned potential's quench, last relaxed in r²SCAN+rVV10 by our DFT code.", "cubic_cell_side_angstrom": 14.444, "positions_angstrom": {"As": [[13.87, 5.29, 10.72], [4.64, 8.64, 12.74], [0.26, 4.15, 14.02], [6.3, 6.6, 7.78], [7.64, 7.74, 11.06], [0.33, 5.76, 1.53], [12.23, 9.66, 6.3], [0.26, 3.68, 8.97], [4.53, 3.48, 2.55], [13.33, 13.43, 8.89], [7.21, 1.93, 10.16], [11.82, 7.78, 0.66], [14.28, 14.36, 5.27], [1.5, 5.19, 12.05], [7.62, 10.94, 4.28], [5.5, 14.09, 2.86], [6.73, 4.65, 2.72], [14.25, 11.31, 9.74], [11.76, 3.76, 0.19], [13.76, 0.19, 1.77], [1.67, 6.63, 8.06], [12.21, 10.47, 10.88], [8.94, 1.71, 14.04], [10.4, 8.53, 5.03], [3.24, 8.61, 0.32], [10.82, 12.23, 12.08], [10.64, 10.39, 3.31], [7.39, 13.16, 1.52], [6.05, 6.54, 1.25], [2.06, 7.55, 11.52], [3.74, 8.32, 5.48], [6.37, 13.66, 13.69], [9.06, 13.76, 4.94], [0.14, 7.54, 9.91], [3.07, 3.58, 10.84], [7.97, 5.05, 8.76], [3.96, 0.19, 12.58], [8.56, 0.85, 1.92], [1.31, 13.81, 8.22], [0.79, 3.67, 2.83]], "Ge": [[13.78, 13.51, 12.75], [11.96, 4.23, 6.99], [4.53, 10.85, 3.34], [6.08, 11.53, 12.37], [9.16, 5.63, 0.11], [8.72, 9.98, 10.86], [14.08, 6.63, 6.62], [9.25, 1.83, 7.57], [4.49, 4.91, 5.57]], "Se": [[9.46, 7.76, 1.2], [6.64, 9.66, 13.72], [10.47, 14.17, 2.86], [12.5, 6.01, 2.22], [11.3, 1.58, 13.68], [10.39, 14.32, 6.91], [13.14, 2.39, 2.59], [5.34, 1.56, 1.32], [3.72, 6.22, 0.69], [9.6, 10.43, 13.04], [4.24, 2.69, 4.79], [10.77, 5.28, 12.9], [12.62, 8.55, 12.01], [8.46, 9.54, 6.09], [1.17, 14.18, 3.27], [2.71, 6.27, 4.7], [6.33, 9.37, 2.9], [2.02, 3.13, 0.84], [5.59, 11.84, 5.27], [9.76, 3.92, 1.66], [5.8, 8.17, 9.51], [4.64, 4.83, 7.92], [7.44, 0.97, 4.8], [9.93, 3.58, 6.01], [8.38, 14.26, 12.58], [2.53, 9.78, 4.0], [9.61, 2.24, 9.88], [3.89, 10.79, 11.88], [10.49, 10.2, 9.21], [12.48, 9.72, 1.93], [1.19, 2.08, 10.52], [4.41, 14.1, 10.47], [7.28, 11.78, 10.33], [13.81, 4.51, 5.52], [12.78, 0.21, 10.9], [12.09, 12.49, 14.07], [6.94, 5.37, 13.79], [12.06, 6.45, 7.96], [1.12, 8.45, 13.55], [0.65, 12.35, 6.37], [12.59, 2.6, 8.61], [0.67, 0.42, 14.19], [2.45, 8.8, 7.51], [13.87, 8.38, 5.03], [3.95, 12.41, 1.68], [1.3, 1.23, 6.71], [6.56, 5.82, 4.8], [0.83, 11.94, 11.78], [9.3, 6.82, 9.62], [6.69, 4.29, 10.62], [6.91, 1.63, 7.74], [12.06, 11.61, 4.86], [4.15, 2.67, 12.77]]}}, "density": {"method": "The volume that VASP's r²SCAN+rVV10 gave after the learned potential's quench.", "known_error": "It was about 4% under the measured density in 32 chalcogenide glasses and films.", "g_per_cm3": 4.32}, "thermal_conductivity": {"method": "Calculated by the harmonic theory of Allen and Feldman, in r²SCAN+rVV10 without spin, by our plane-wave PAW DFT code. That relaxed the cell's atoms again at its volume, to 0.003 eV/Å, and found its force constants by perturbation theory, at 300 eV and Γ. They were interpolated to 4×4×4 wavevectors, with the long-ranged forces of the Born charges. A mode's diffusivity sums its couplings to the others by the heat flux, and we gave that sum's delta function a Gaussian's standard deviation of 0.4 meV, which is four spacings of the lower half of the modes. The modes have Bose–Einstein statistics, and the structure is frozen at every temperature. Anharmonicity, the long free paths of sound waves, any electrons' heat and a film's interfaces are left out.", "known_error": "It usually reads low, and it failed its check on changes. For about 35 chalcogenide glasses and films at room temperature, it gave a median of about 0.75 of the measured value, and 0.6 to 1.15 for eight in ten. Most bulk selenides read about 0.7, as did Ge₂Sb₂Te₅, the best-measured film, while one laboratory's films and two Te-rich glasses mostly read high. It followed the changes among bulk Ge–Ga–Se glasses, but among like tellurides it did worse than assuming none. Other temperatures are unchecked, and many such glasses soften or crystallise below 600 K.", "cautions": ["Some of these results are doubtful; see the notes after them."], "at_300_k_w_per_m_k": 0.146, "along_x_y_and_z_at_300_k_w_per_m_k": [0.135, 0.144, 0.157], "by_temperature_w_per_m_k": {"100 K": 0.131, "150 K": 0.139, "200 K": 0.143, "250 K": 0.145, "300 K": 0.146, "400 K": 0.147, "500 K": 0.147, "600 K": 0.147}, "notes_on_the_results": {"cautions": ["In this cell, some interpolated modes away from Γ are imaginary, and are left out."]}}, "dielectric_response": {"method": "Perturbation theory in r²SCAN+rVV10 by our DFT code, on one shifted k-point, with the ions' part from the harmonic modes at Γ. One soft mode can dominate that part in a cell.", "known_error": "These weren't checked against measurements, and defect levels in a quenched cell's gap can inflate them. In 99 chalcogenide cells the electronic constant was a median 6% above that of a method in VASP, and the static one 9%. In this cell, the program warned that the k-points may be too few for this response.", "electronic_dielectric_constant": 9.02, "static_dielectric_constant": 13.3, "mean_born_charges_e": {"As": 1.09, "Ge": 2.36, "Se": -1.23}}, "run_times": ["r²SCAN+rVV10 relaxation, perturbation theory with a field and Allen–Feldman sums in our DFT code (102 atoms): 1,168 s on 16 vCPUs (AMD EPYC)."]}